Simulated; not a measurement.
{"formula": "MgZr6N", "space_group": "P-1", "property": "orbital make-up of the electronic states", "method": {"name": "r²SCAN, with Löwdin's projections of the states", "program": "our DFT code", "known_error": "In our tests on 61 crystals, our DFT code and VASP agreed within 0.05 eV on a centre and 1 point on a share nine times in ten, but another choice of orbitals often changes a share by 10 to 60% of itself, and typically moves a centre by 0.1 eV, or by 0.3 for an early metal's d and 0.7 for a metal's p."}, "notes": ["Our DFT code projects the states on free atoms' orbitals, made orthogonal by Löwdin's method, and our own script averages over energy, so counts and shares are approximate.", "A shell's centre is the mean energy of the middle 80% of its filled states, over all its element's atoms, and its marks are the means around their 10% and 90% points. Its count includes its share of the bonds, so a formally empty shell has one too.", "What a shell has below the lowest energy that is counted, as in the 2s bands of N, O and F, is left out, so its count can be short.", "Energies are from the Fermi level, and states are counted down to −12 eV. A shell may have gaps between its marks, so its centre is a mean and needn't be a level. Weight in a distant band can pull a mark far out, and the centre too.", "Densities of states are of both spins, and are converged to about 5%, except beside narrow peaks and in dips. Those at the Fermi level are averaged over about 0.1 eV, so beside a steep edge they take in its tail.", "The rest of the states lies in shells that aren't named, such as most elements' outer s, or in no orbital, as between the atoms. Most metals' empty p shells aren't projected on, so their neighbours' counts and shares take in part of that weight."], "structure": {"cell": {"a": 5.274, "b": 5.858, "c": 5.943, "alpha": 98.65, "beta": 112.75, "gamma": 89.47}, "sites": [["Mg", "1a", 0, 0, 0], ["Zr", "2i", 0.0873, 0.602, 0.2751], ["Zr", "2i", 0.3179, 0.1789, 0.5517], ["Zr", "2i", 0.4467, 0.6988, 0.8391], ["N", "1h", 0.5, 0.5, 0.5]], "relaxed_in": "r²SCAN", "starting_structure": "a calculated one from the Alexandria database"}, "values": {"filled_shells": {"Zr 4d": {"electrons_per_atom": 3.0, "centre_eV": -1.37, "lower_mark_eV": -3.9, "upper_mark_eV": -0.3}, "N 2p": {"electrons_per_atom": 4.0, "centre_eV": -4.97, "lower_mark_eV": -5.3, "upper_mark_eV": -2.7}}, "states_at_the_fermi_level_per_eV_per_atom": 0.77, "mean_states_per_eV_per_atom_in_ranges_from_the_fermi_level": {"−1.5 to 0 eV": 1.1, "−0.3 to 0 eV": 0.81, "0 to 0.3 eV": 0.86, "0 to 1.5 eV": 0.81}, "shares_at_the_fermi_level_percent": {"Zr 4d": 82, "N 2p": 1, "the rest": 17}, "states_at_the_fermi_level_per_eV_per_atom_of_its_element": {"Zr 4d": 0.84, "N 2p": 0.067}}, "ground_state": {"method": "r²SCAN", "program": "our DFT code", "energy_above_hull_meV_per_atom": 98, "magnetic_order": "none"}, "notes_on_the_results": {"notes": ["Within 1.5 eV of the Fermi level the density of states, per eV and atom and averaged over about 0.1 eV, is highest (1.35) at −1.15 eV. It stays above half of that from −2.18 to +0.68 eV, which reaches beyond those 1.5 eV. Within 1.5 eV of the Fermi level it is lowest (0.60) at +1.30 eV."]}, "run_times": {"this_property": ["Our DFT code, r²SCAN single point with density of states (8 atoms, 336 k-points, 2,016-point k-mesh for the density of states): 46 s on 16 vCPUs (AMD EPYC)."]}}